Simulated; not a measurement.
{"formula": "MgOs2O6", "space_group": "P4_2/mnm", "property": "band gap", "method": {"name": "HSE06, without phonons or spin–orbit coupling", "program": "dft", "known_error": "In our one test on a magnet of a 4d or 5d metal HSE06's gap was about 2 eV wider than the measured one, and in 44 magnetic insulators of 3d metals it missed by 0.7 eV on average."}, "notes": ["HSE06's band edges were sought on its k-mesh, at points where the ground state's bands lie at or near their edges, and where its own levels pointed to a narrower gap. So a place that symmetry doesn't fix is usually taken from those bands, and is only rough.", "HSE06 with spin–orbit coupling isn't set up here for magnets.", "Spin–orbit coupling, which is left out, may change this gap.", "Coordinates of k are in the reciprocal axes of the conventional cell.", "The remaining notes are on the crystal's structure and ground state.", "The ground state's two gaps alone don't show whether spin–orbit coupling has inverted the bands.", "The magnetic orders were compared without spin–orbit coupling, which is strong on Os, and can change which is lowest.", "r²SCAN can choose the wrong magnetic order, or give one to a crystal that really has none."], "caution": "Some of these results are doubtful; see the notes after them.", "values": {"band_gap_eV": 1.51, "gap_type": "indirect, but nearly direct", "valence_top_at": "near k = (0.5, 0.5, 0.24)", "conduction_bottom_at": "Γ", "least_direct_gap_eV": 1.54, "least_direct_gap_at": "A", "band_gap_with_spin_orbit_eV": null}, "structure": {"cell": {"a": 4.61, "c": 9.151}, "sites": [["Mg", "2a", 0, 0, 0], ["Os", "4e", 0, 0, 0.3294], ["O", "4f", 0.3181, 0.3181, 0], ["O", "8j", 0.2985, 0.2985, 0.3249]], "relaxed_in": "r²SCAN", "starting_structure": "a guess, made by putting other elements into another crystal's structure, and relaxing or resizing it with learned potentials"}, "ground_state": {"method": "r²SCAN", "program": "dft", "energy_above_hull_meV_per_atom": 0, "band_gap_eV": 0.36, "band_gap_with_spin_orbit_eV": 0.22, "magnetic_order": "antiferromagnetic"}, "notes_on_the_results": {"notes": ["HSE06 can hold up moments and open a false gap in a compound of a 4d or 5d metal that is really a metal, as many ruthenates and molybdates are."]}, "run_times": {"this_property": ["HSE06 single point with band energies (18 atoms, 75 k-points, bands at 7 k-points, spin-polarised): 88 s on 16 vCPUs (Intel Xeon)."]}}